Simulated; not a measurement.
{"formula": "SrAu2Sb", "space_group": "Cmcm", "property": "orbital make-up of the electronic states", "method": {"name": "r²SCAN, with Löwdin's projections of the states", "program": "our DFT code", "known_error": "In our tests on 61 crystals, our DFT code and VASP agreed within 0.05 eV on a centre and 1 point on a share nine times in ten, but another choice of orbitals often changes a share by 10 to 60% of itself, and typically moves a centre by 0.1 eV, or by 0.3 for an early metal's d and 0.7 for a metal's p."}, "notes": ["Our DFT code projects the states on free atoms' orbitals, made orthogonal by Löwdin's method, and our own script averages over energy, so counts and shares are approximate.", "A shell's centre is the mean energy of the middle 80% of its filled states, over all its element's atoms, and its marks are the means around their 10% and 90% points. Its count includes its share of the bonds, so a formally empty shell has one too.", "Energies are from the Fermi level, and states are counted down to −12 eV, or −17 for Sb 5s and Sb 5p. A shell may have gaps between its marks, so its centre is a mean and needn't be a level. Weight in a distant band can pull a mark far out, and the centre too.", "Densities of states are of both spins, and are converged to about 5%, except beside narrow peaks and in dips. Those at the Fermi level are averaged over about 0.1 eV, so beside a steep edge they take in its tail.", "The rest of the states lies in shells that aren't named, such as most elements' outer s, or in no orbital, as between the atoms. Most metals' empty p shells aren't projected on, so their neighbours' counts and shares take in part of that weight.", "The empty d shell of Sr is projected on for the shares, and not for the counts.", "The d shell of Sr is wide enough to take in part of the neighbours' states, so its weight at the Fermi level can be too high.", "These states are calculated without spin–orbit coupling, which would split Au 5d and Sb 5p."], "structure": {"cell": {"a": 4.613, "b": 11.528, "c": 7.288}, "sites": [["Sr", "4c", 0, 0.0718, 0.25], ["Au", "8f", 0, 0.3826, 0.0558], ["Sb", "4c", 0, 0.782, 0.25]], "relaxed_in": "r²SCAN", "starting_structure": "a calculated one from the Alexandria database"}, "values": {"filled_shells": {"Au 5d": {"electrons_per_atom": 9.8, "centre_eV": -4.28, "lower_mark_eV": -5.4, "upper_mark_eV": -2.8}, "Sb 5s": {"electrons_per_atom": 1.8, "centre_eV": -9.26, "lower_mark_eV": -10.5, "upper_mark_eV": -2.9}, "Sb 5p": {"electrons_per_atom": 4.0, "centre_eV": -2.86, "lower_mark_eV": -5.8, "upper_mark_eV": -0.4}}, "states_at_the_fermi_level_per_eV_per_atom": 0.45, "mean_states_per_eV_per_atom_in_ranges_from_the_fermi_level": {"−1.5 to 0 eV": 0.49, "−0.3 to 0 eV": 0.59, "0 to 0.3 eV": 0.33, "0 to 1.5 eV": 0.22}, "shares_at_the_fermi_level_percent": {"Sb 5p": 43, "Sr 4d": 22, "Au 5d": 16, "Sb 5s": 1, "the rest": 18}, "states_at_the_fermi_level_per_eV_per_atom_of_its_element": {"Sr 4d": 0.4, "Au 5d": 0.14, "Sb 5s": 0.023, "Sb 5p": 0.76}}, "ground_state": {"method": "r²SCAN", "program": "our DFT code", "energy_above_hull_meV_per_atom": 112, "magnetic_order": "none"}, "notes_on_the_results": {"notes": ["Within 1.5 eV of the Fermi level the density of states, per eV and atom and averaged over about 0.1 eV, is highest (0.63) at −0.20 eV. Within 1.5 eV of the Fermi level it is lowest (0.14) at +0.85 eV."]}, "run_times": {"this_property": ["Our DFT code, r²SCAN single point with density of states, 2 runs (8 atoms, 320 k-points, 2,025-point k-mesh for the density of states): 22 to 25 s each on 16 vCPUs (AMD EPYC).", "Of these, the runs added for the analysis of the shells (methods run: r²SCAN) used 6.7 vCPU-minutes.", "Of these, the runs added for the analysis of the Fermi level (methods run: r²SCAN) used 5.9 vCPU-minutes.", "A calculation may also rest on runs that weren't added for it."]}}